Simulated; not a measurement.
{"formula": "CeIn3Cl6", "space_group": "P2_1/c", "property": "electric field gradients and quadrupole couplings", "method": {"name": "r²SCAN+U (U = 1 eV on Ce)", "program": "dft", "known_error": "In our tests on 74 crystals, none a known magnet or with a U, 83 quadrupole couplings lay typically 10% from the measured ones, but small ones can be far off, and in four salts with nearly degenerate d orbitals Fe's Mössbauer splittings were mostly 1.6 to 3 times too large."}, "notes": ["The gradients are for atoms at rest. Vzz is the tensor's principal value of largest size. A coupling is the size of eQVzz/h, for the isotope's tabulated quadrupole moment Q (Stone, IAEA, INDC(NDS)-0833, 2021). A site's number counts its element's sites in the structure's order.", "Spin–orbit coupling is left out, which can move the gradients at and beside Ce and In. In our tests it moved some heavy elements' by next to nothing, and Bi's in Bi₂Se₃ by over half.", "The gradients are those of the magnetic state, whose order, uneven filling of the orbitals or slight distortion can give a site a gradient or an asymmetry that the structure's symmetry forbids. Where it makes a site's atoms differ, the largest is given. An NQR line leaves out the hyperfine field of that order, which would split it.", "The remaining notes are on the crystal's structure and ground state.", "In our tests on UO₂, CeO₂ and CeF₃, the gap in r²SCAN+U was about 1 to 3 eV too narrow (against the measured gaps in Chen and Kaltsoyannis, J. Phys. Chem. C 126, 11426, 2022; Lukens et al., Chemical Science, 2023; and Itoh et al., Journal of Luminescence, 2009).", "r²SCAN+U can choose the wrong magnetic order, or give one to a crystal that really has none."], "caution": "Some of these results are doubtful; see the notes after them.", "values": {"sites": {"Ce": {"Vzz_1e21_V_per_m2": null}, "In1": {"Vzz_1e21_V_per_m2": 2.09, "asymmetry": 0.86, "isotope": "115In", "quadrupole_coupling_size_MHz": 38.9, "highest_NQR_line_MHz": 6.09}, "In2": {"Vzz_1e21_V_per_m2": -1.64, "asymmetry": 0.56, "isotope": "115In", "quadrupole_coupling_size_MHz": 30.6, "highest_NQR_line_MHz": 4.97}, "Cl1": {"Vzz_1e21_V_per_m2": -3.17, "asymmetry": 0.57, "Vzz_axis": "at 75° to its shortest bond (to Ce)", "isotope": "35Cl", "quadrupole_coupling_size_MHz": 6.27, "highest_NQR_line_MHz": 3.3}, "Cl2": {"Vzz_1e21_V_per_m2": 3.06, "asymmetry": 0.34, "Vzz_axis": "towards a neighbouring Ce", "isotope": "35Cl", "quadrupole_coupling_size_MHz": 6.05, "highest_NQR_line_MHz": 3.08}, "Cl3": {"Vzz_1e21_V_per_m2": -1.69, "asymmetry": 0.83, "Vzz_axis": "at 80° to its shortest bond (to Ce)", "isotope": "35Cl", "quadrupole_coupling_size_MHz": 3.34, "highest_NQR_line_MHz": 1.85}}}, "structure": {"cell": {"a": 7.308, "b": 8.44, "c": 12.306, "beta": 120.59}, "sites": [["Ce", "2a", 0, 0, 0], ["In", "2d", 0.5, 0, 0.5], ["In", "4e", 0.2984, 0.0733, 0.765], ["Cl", "4e", 0.0808, 0.0709, 0.2407], ["Cl", "4e", 0.2382, 0.726, 0.0837], ["Cl", "4e", 0.3641, 0.1554, 0.0388]], "relaxed_in": "r²SCAN+U (U = 1 eV on Ce)", "starting_structure": "a calculated one from the Alexandria database"}, "ground_state": {"method": "r²SCAN+U", "program": "dft", "energy_above_hull_meV_per_atom": 41, "magnetic_order": "ferromagnetic", "kind_of_order_is_decided_in_this_method": false}, "notes_on_the_results": {"notes": ["In 10²¹ V/m², Vzz comes out as −3.03 (asymmetry 0.91) at Ce. That isn't given as a value, since the f shell may be partly filled, and this calculation can't be relied on for which of its orbitals are filled.", "By Löwdin's projections, Cl1's p orbital along the axis of Vzz holds 1.87 electrons, and the two across it 1.79 each on average; Cl2's p orbital along the axis of Vzz holds 1.76 electrons, and the two across it 1.85 each on average; Cl3's p orbital along the axis of Vzz holds 1.84 electrons, and the two across it 1.80 each on average. These counts move charge from anions to cations, so they compare only between sites with like neighbours, and to about 0.03 electron. In our tests an imbalance of under 0.2 electron followed the gradient poorly.", "Where the asymmetry is near 1, Vzz's sign and axis say little.", "The remaining notes are on the crystal's structure and ground state.", "The magnetic order is undecided, since the lowest states are too close to rank with confidence. The spins lie 7.3 Å or more apart and hardly couple, so they would be paramagnetic at all but the lowest temperatures.", "The electrons with a U may settle in several states, and this is the lowest that a search found in this cell."]}, "run_times": {"this_property": ["r²SCAN+U single point with electric field gradients (20 atoms, 60 k-points, spin-polarised): 78 s on 16 vCPUs (Intel Xeon).", "r²SCAN+U single point (20 atoms, 60 k-points, spin-polarised): 41 s on 16 vCPUs (AMD EPYC).", "Together these used 32 vCPU-minutes."]}}